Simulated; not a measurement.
{"material": "amorphous As₁₉Se₃₇S₃₁Te₁₃", "nominal_atomic_percent": {"As": 19.0, "S": 31.0, "Se": 37.0, "Te": 13.0}, "how_its_cells_were_made": "A learned potential (a NEP) cooled 6 melts of about 100 atoms (starting temperature 1200 K) at 0.7 K/ps, under 0.3 GPa, and another, PET-MAD, annealed them. VASP, in r²SCAN+rVV10 without spin, then relaxed each glass's atoms and volume at 0 K. The melts were cooled under a load, which was chosen to bring six trial glasses near their measured densities. So fast a quench leaves more disorder than a real glass has, and the composition may really crystallise or unmix.", "cell": "Number 2 of 6. One cell's values scatter about the glass's.", "atoms_in_the_cell": {"As": 20, "S": 32, "Se": 38, "Te": 13}, "structure": {"method": "A learned potential's quench, last relaxed in r²SCAN+rVV10 by our DFT code.", "cubic_cell_side_angstrom": 14.425, "positions_angstrom": {"As": [[11.52, 11.44, 3.82], [4.32, 6.58, 9.29], [0.75, 2.33, 8.31], [11.94, 2.43, 0.88], [11.06, 14.37, 9.33], [11.12, 2.41, 4.23], [4.01, 0.03, 0.28], [5.22, 2.39, 13.26], [6.8, 8.96, 9.05], [0.68, 11.38, 13.1], [0.56, 3.66, 1.57], [11.02, 10.16, 12.53], [0.51, 13.35, 7.04], [10.6, 11.22, 9.37], [7.06, 9.67, 5.95], [12.0, 13.41, 12.7], [11.95, 7.59, 3.57], [8.7, 2.56, 6.69], [6.38, 2.63, 9.34], [5.68, 4.35, 6.7]], "S": [[11.26, 9.35, 4.79], [0.49, 9.62, 6.21], [6.43, 7.79, 7.09], [8.11, 11.93, 13.17], [9.78, 3.95, 3.16], [3.72, 2.28, 0.57], [11.64, 12.6, 7.93], [6.19, 0.48, 14.16], [11.64, 0.95, 2.58], [7.26, 4.54, 8.36], [12.35, 10.69, 10.74], [6.23, 6.58, 3.83], [4.6, 2.73, 7.88], [1.58, 12.84, 11.61], [11.0, 0.7, 13.85], [9.22, 9.11, 11.65], [1.88, 0.38, 8.13], [14.08, 2.05, 0.25], [6.67, 11.19, 12.01], [13.09, 1.55, 7.86], [13.16, 4.24, 2.55], [5.73, 5.56, 10.92], [10.81, 6.66, 13.06], [6.03, 7.92, 13.26], [1.27, 7.67, 13.61], [2.29, 6.37, 10.07], [6.95, 3.05, 5.32], [4.42, 12.44, 9.69], [9.65, 12.99, 10.49], [3.74, 10.75, 6.78], [0.81, 3.14, 11.78], [6.96, 10.9, 7.84]], "Se": [[4.25, 13.39, 2.45], [2.54, 5.86, 3.96], [2.1, 11.35, 0.67], [13.22, 7.17, 9.53], [4.74, 6.11, 12.81], [2.92, 7.73, 0.75], [10.71, 7.05, 1.58], [13.03, 0.04, 10.8], [11.63, 10.91, 1.51], [12.37, 8.22, 13.09], [2.37, 11.49, 10.07], [4.93, 10.41, 4.96], [7.78, 0.97, 8.26], [8.24, 4.3, 14.19], [1.72, 1.5, 2.85], [14.4, 5.98, 14.18], [14.3, 7.65, 2.98], [9.52, 0.85, 5.16], [13.52, 0.49, 5.82], [12.3, 8.43, 7.78], [13.97, 13.24, 14.11], [3.88, 1.38, 11.53], [4.57, 8.87, 9.98], [8.43, 2.83, 12.34], [14.01, 4.9, 12.04], [0.73, 3.4, 6.07], [5.79, 8.25, 2.49], [11.89, 5.89, 5.33], [7.23, 11.58, 0.83], [1.86, 12.82, 5.0], [10.49, 4.24, 9.56], [9.12, 11.87, 4.13], [3.71, 9.77, 14.36], [5.32, 13.05, 11.54], [7.15, 7.44, 0.65], [5.33, 0.52, 3.78], [9.93, 7.08, 11.02], [2.43, 8.99, 7.08]], "Te": [[4.72, 4.77, 3.23], [0.65, 9.92, 3.82], [8.31, 13.39, 2.3], [10.83, 2.48, 11.59], [2.11, 5.54, 6.45], [3.18, 1.71, 4.85], [3.02, 3.88, 10.99], [7.94, 2.96, 1.93], [9.58, 9.36, 1.27], [12.77, 4.8, 8.65], [0.2, 13.7, 3.37], [9.5, 6.08, 5.95], [9.8, 8.12, 7.9]]}}, "density": {"method": "The volume that VASP's r²SCAN+rVV10 gave after the learned potential's quench.", "known_error": "It was about 4% under the measured density in 32 chalcogenide glasses and films.", "g_per_cm3": 3.97}, "thermal_conductivity": {"method": "Calculated by the harmonic theory of Allen and Feldman, in r²SCAN+rVV10 without spin, by our plane-wave PAW DFT code. That relaxed the cell's atoms again at its volume, to 0.003 eV/Å, and found its force constants by perturbation theory, at 300 eV and Γ. They were interpolated to 4×4×4 wavevectors. The long-ranged forces of the Born charges are left out in this cell, and the levels there are smeared by 0.05 eV. A mode's diffusivity sums its couplings to the others by the heat flux, and we gave that sum's delta function a Gaussian's standard deviation of 0.41 meV, which is four spacings of the lower half of the modes. The modes have Bose–Einstein statistics, and the structure is frozen at every temperature. Anharmonicity, the long free paths of sound waves, any electrons' heat and a film's interfaces are left out.", "known_error": "It usually reads low, and it failed its check on changes. For about 35 chalcogenide glasses and films at room temperature, it gave a median of about 0.75 of the measured value, and 0.6 to 1.15 for eight in ten. Most bulk selenides read about 0.7, as did Ge₂Sb₂Te₅, the best-measured film, while one laboratory's films and two Te-rich glasses mostly read high. It followed the changes among bulk Ge–Ga–Se glasses, but among like tellurides it did worse than assuming none. Other temperatures are unchecked, and many such glasses soften or crystallise below 600 K.", "at_300_k_w_per_m_k": 0.128, "along_x_y_and_z_at_300_k_w_per_m_k": [0.121, 0.126, 0.137], "by_temperature_w_per_m_k": {"100 K": 0.119, "150 K": 0.124, "200 K": 0.126, "250 K": 0.127, "300 K": 0.128, "400 K": 0.129, "500 K": 0.129, "600 K": 0.129}, "notes_on_the_results": {"cautions": ["Its response to a field was very uneven, or off by over 10% by the program's estimate, so it was run again without the field."]}}, "run_times": ["r²SCAN+rVV10 relaxation, perturbation theory with a field and Allen–Feldman sums in our DFT code (103 atoms): 1,001 s on 16 vCPUs (AMD EPYC).", "r²SCAN+rVV10 relaxation, perturbation theory and Allen–Feldman sums in our DFT code (103 atoms): 942 s on 16 vCPUs (AMD EPYC)."]}